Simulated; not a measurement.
{"formula": "Ra2NpN3", "space_group": "Cmme", "property": "magnetic ground state among collinear orders", "method": {"name": "r²SCAN", "program": "dft", "known_error": "On compounds of Ce, Yb and the actinides in our tests, it told rightly whether a magnet has a net moment or is an antiferromagnet in 29 of 41, and gave moments to 30 of 43 that have no magnetic order."}, "notes": ["The moments are spins alone, and a site's is that within a sphere whose radius is about 0.4 of its atom's shortest bond.", "A label such as N2 counts that element's sites, in the structure's order.", "The values with spin–orbit coupling rest on a further run, with no atom moved and the spins started along c. All the others leave it out. A small change in an actinide's spin doesn't show that the coupling matters little.", "Nearly all the compounds of Ra from which the hull is built are copies of like elements' compounds, so a missing competing phase is likelier than usual.", "A partly filled 5f shell has several states in r²SCAN, and a calculation can end in one that is up to 0.1 eV per atom above the lowest, with another gap and another ranking of the magnetic orders.", "The moments on neptunium are the spins alone, without the orbital moment, which opposes the spin and is usually as large or larger. The real moments on neptunium, and their order, may be quite different, or they may vanish.", "r²SCAN puts the filled 5f levels of neptunium too high and the empty ones too low, so the real gap may be much wider than r²SCAN's.", "The ground state's band edges weren't searched for again with spin–orbit coupling, so its gap with that may be too wide. The ground state's two gaps alone don't show whether spin–orbit coupling has inverted the bands.", "With spin–orbit coupling a gap in r²SCAN is usually too narrow, unless the bands are inverted, so it needn't be nearer the real one than the gap without."], "caution": "Some of these results are doubtful; see the notes after them.", "structure": {"cell": {"a": 6.232, "b": 14.044, "c": 6.138}, "sites": [["Ra", "8m", 0, 0.0993, 0.2381], ["Np", "4g", 0, 0.25, 0.755], ["N", "4e", 0.25, 0.25, 0], ["N", "8m", 0, 0.111, 0.7335]], "relaxed_in": "r²SCAN", "starting_structure": "a guess, made by putting other elements into another crystal's structure, with its cell estimated from like compounds, by learned potentials and a fit to DFT's volumes"}, "values": {"magnetic_order": "antiferromagnetic", "kind_of_order_is_decided_in_this_method": true, "net_moment_μB_per_formula_unit": 0.0, "site_moments_μB": {"Np": [1.33, -1.33], "N2": [0.07, -0.07]}, "with_spin_orbit": {"sizes_of_spin_moments_μB": {"Np": 1.24}}, "without_it_on_the_same_k_points": {"sizes_of_spin_moments_μB": {"Np": 1.33}}, "list_of_orders": [{"order": "the ground state's order (spins opposed in all of the Np–Np pairs at 4.33 Å, none at 4.42 Å, all at 6.14 Å and all at 7.64 Å)", "energy_meV_per_magnetic_atom": -3.3}, {"order": "spins opposed in all of the Np–Np pairs at 4.33 Å, none at 4.42 Å, all at 6.14 Å and none at 7.64 Å", "energy_meV_per_magnetic_atom": -0.4}, {"order": "parallel spins", "energy_meV_per_magnetic_atom": 0}, {"order": "spins opposed in none of the Np–Np pairs at 4.33 Å, none at 4.42 Å, none at 6.14 Å and all at 7.64 Å", "energy_meV_per_magnetic_atom": 2.1}]}, "ground_state": {"method": "r²SCAN", "program": "dft", "energy_above_hull_meV_per_atom": 0}, "notes_on_the_results": {"notes": ["By their coarse meshes of k-points, the list's energies can be several meV off.", "Spins are opposed in all of the Np–Np pairs at 4.33 Å and in none at 4.42 Å. The spins form (001) layers 3.1 Å apart, two up and two down. The pairs that N bridges at over 140° are Np–N–Np at 4.33 Å (180°), all opposed.", "This is the lowest state found from 16 collinear starts. The list's distances and energies, per Np, are from rougher runs with fewer k-points, on the structure relaxed from parallel spins. With the full k-points, and relaxed only where that promised a gain, this state lies 3.3 meV per Np below parallel spins. Relaxing this order promised next to no gain, so its structure is the one to which the parallel start relaxed. The list leaves out further states, from +80 up."]}}